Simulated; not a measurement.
{"material": "amorphous B₀.₅La₀.₅O₀.₉₁N₀.₃₉ on GaN", "family": "amorphous insulators on GaN and silicon carbide", "design": {"channel": "GaN", "host": "B", "guest": "La", "share": 0.5, "nitrogen": 0.3}, "what": "one periodic stack of amorphous B₀.₅La₀.₅O₀.₉₁N₀.₃₉ and GaN(0001), with two interfaces", "formula": "Ga120La25B25H18N142O51", "method": "Quenched from the melt with the learned potential PET-MAD, and partly relaxed in r²SCAN with the channel's inner planes held. The barriers use this stack's line-up, HSE06 edges for the channel, and dielectric-dependent PBE0 edges for the vibrating glass. The channel is two mirrored halves, whose backs are capped with hydrogen and face each other across a gap.", "check_against_measurements": {"summary": "Barriers for holes were compared with 18 photoemission values from three groups, mostly of simple oxides on GaN. A change of insulator within one group's values was 0.63 eV off, against 1.03 eV for predicting no change, but among the metal oxides alone it was hardly better than predicting no change. Barriers for electrons failed the same check (1.6 eV off, no better than no change), and oxynitrides, the interface's own dipole and the other properties are unchecked.", "properties": {"barrier for holes": {"bar": "missed, with an error in a change of 0.63 eV, where 0.5 was allowed and predicting no change gives 1.03", "least_change_taken_as_resolved": "0.65 eV"}}, "failed": {"barrier for electrons": "an error in a change of 1.63 eV, against a bar of 0.50 and 1.60 for predicting no change"}}, "known_limit": "Against 12 measured cases on GaN and SiC, ten of this method's conduction edges were within about 0.8 eV, as often high as low. MgO's was about 3 eV too low, and that of an oxide of Al and Ti 1.5 eV too high. So a change in the barrier for electrons between insulators was no better than predicting none.", "caveats": ["By our own rule, a cell is partly crystallised if its cations' strongest Bragg peak is over half a perfect crystal's. Glassy ones have 0.15 to 0.4 of it, and some lie between.", "The hybrid's gaps of these glasses can miss those of real films by about 2 eV either way. Silica's is 9.9 eV against a measured 8.9 (Afanas'ev and Stesmans, 2000), and MgO's barriers on GaN are 2.3 eV for holes and 0.1 for electrons, against a measured 1.2 and 2.8 (Supardan and colleagues, 2019)."], "against_photoemission": "This very pair wasn't compared. In the check's La₂O₃ on GaN, the barrier for holes is 0.97 eV below one group's measured value. Nitrogen moves the valence edge, and this design may miss by another amount.", "quench_ps": 13.8, "partly_crystallised": false, "strongest_bragg_peak_of_the_cations": 0.134, "barriers_ev": {"electrons": 2.214, "holes": -0.194}, "r2scan_gap_at_one_k_point_ev": 1.365, "largest_force_left_ev_angstrom": 0.251, "structure_from_learned_potential": {"lattice_angstrom": [[9.567, 5.524, 0.0], [-9.567, 5.524, 0.0], [0.0, 0.0, 47.026]], "sites_fractional": [["Ga", 0.9988, 0.4938, 0.6002], ["Ga", 0.1591, 0.8245, 0.6008], ["Ga", 0.0067, 0.0025, 0.5957], ["Ga", 0.166, 0.3318, 0.5929], ["Ga", 0.3298, 0.6689, 0.5972], ["Ga", 0.3258, 0.1561, 0.5969], ["Ga", 0.485, 0.4904, 0.5953], ["Ga", 0.6586, 0.8221, 0.5966], ["Ga", 0.5025, 0.001, 0.5971], ["Ga", 0.6716, 0.3337, 0.5954], ["Ga", 0.8428, 0.6817, 0.597], ["Ga", 0.8275, 0.1604, 0.5974], ["N", 0.1611, 0.6606, 0.5843], ["N", 0.3298, 0.9905, 0.5848], ["N", 0.169, 0.1663, 0.5812], ["N", 0.3291, 0.5021, 0.581], ["N", 0.4999, 0.8341, 0.5831], ["N", 0.4971, 0.3269, 0.5852], ["N", 0.6629, 0.6574, 0.5836], ["N", 0.8292, 0.9924, 0.585], ["N", 0.6656, 0.166, 0.582], ["N", 0.8371, 0.5071, 0.5846], ["N", 0.0058, 0.8375, 0.5817], ["N", 0.9945, 0.3264, 0.583], ["Ga", 0.1655, 0.6657, 0.5425], ["Ga", 0.3321, 0.9973, 0.5424], ["Ga", 0.167, 0.1662, 0.5404], ["Ga", 0.3329, 0.5011, 0.5403], ["Ga", 0.4997, 0.8334, 0.5415], ["Ga", 0.4995, 0.3322, 0.5417], ["Ga", 0.6669, 0.6655, 0.5416], ["Ga", 0.8328, 0.9992, 0.542], ["Ga", 0.6665, 0.1661, 0.541], ["Ga", 0.8353, 0.5021, 0.5422], ["Ga", 0.0016, 0.8337, 0.5411], ["Ga", 0.9986, 0.3331, 0.5415], ["N", 0.0, 0.5, 0.5278], ["N", 0.1667, 0.8333, 0.5278], ["N", 0.0, 0.0, 0.5278], ["N", 0.1667, 0.3333, 0.5278], ["N", 0.3333, 0.6667, 0.5278], ["N", 0.3333, 0.1667, 0.5278], ["N", 0.5, 0.5, 0.5278], ["N", 0.6667, 0.8333, 0.5278], ["N", 0.5, 0.0, 0.5278], ["N", 0.6667, 0.3333, 0.5278], ["N", 0.8333, 0.6667, 0.5278], ["N", 0.8333, 0.1667, 0.5278], ["Ga", 0.0, 0.5, 0.4862], ["Ga", 0.1667, 0.8333, 0.4862], ["Ga", 0.0, 0.0, 0.4862], ["Ga", 0.1667, 0.3333, 0.4862], ["Ga", 0.3333, 0.6667, 0.4862], ["Ga", 0.3333, 0.1667, 0.4862], ["Ga", 0.5, 0.5, 0.4862], ["Ga", 0.6667, 0.8333, 0.4862], ["Ga", 0.5, 0.0, 0.4862], ["Ga", 0.6667, 0.3333, 0.4862], ["Ga", 0.8333, 0.6667, 0.4862], ["Ga", 0.8333, 0.1667, 0.4862], ["N", 0.1667, 0.6667, 0.4726], ["N", 0.3333, 1.0, 0.4726], ["N", 0.1667, 0.1667, 0.4726], ["N", 0.3333, 0.5, 0.4726], ["N", 0.5, 0.8333, 0.4726], ["N", 0.5, 0.3333, 0.4726], ["N", 0.6667, 0.6667, 0.4726], ["N", 0.8333, 1.0, 0.4726], ["N", 0.6667, 0.1667, 0.4726], ["N", 0.8333, 0.5, 0.4726], ["N", 0.0, 0.8333, 0.4726], ["N", 1.0, 0.3333, 0.4726], ["Ga", 0.1667, 0.6667, 0.431], ["Ga", 0.3333, 1.0, 0.431], ["Ga", 0.1667, 0.1667, 0.431], ["Ga", 0.3333, 0.5, 0.431], ["Ga", 0.5, 0.8333, 0.431], ["Ga", 0.5, 0.3333, 0.431], ["Ga", 0.6667, 0.6667, 0.431], ["Ga", 0.8333, 1.0, 0.431], ["Ga", 0.6667, 0.1667, 0.431], ["Ga", 0.8333, 0.5, 0.431], ["Ga", 0.0, 0.8333, 0.431], ["Ga", 1.0, 0.3333, 0.431], ["N", 0.0, 0.5, 0.4173], ["N", 0.1667, 0.8333, 0.4173], ["N", 0.0, 0.0, 0.4173], ["N", 0.1667, 0.3333, 0.4173], ["N", 0.3333, 0.6667, 0.4173], ["N", 0.3333, 0.1667, 0.4173], ["N", 0.5, 0.5, 0.4173], ["N", 0.6667, 0.8333, 0.4173], ["N", 0.5, 0.0, 0.4173], ["N", 0.6667, 0.3333, 0.4173], ["N", 0.8333, 0.6667, 0.4173], ["N", 0.8333, 0.1667, 0.4173], ["Ga", 0.0, 0.5, 0.3757], ["Ga", 0.1667, 0.8333, 0.3757], ["Ga", 0.0, 0.0, 0.3757], ["Ga", 0.1667, 0.3333, 0.3757], ["Ga", 0.3333, 0.6667, 0.3757], ["Ga", 0.3333, 0.1667, 0.3757], ["Ga", 0.5, 0.5, 0.3757], ["Ga", 0.6667, 0.8333, 0.3757], ["Ga", 0.5, 0.0, 0.3757], ["Ga", 0.6667, 0.3333, 0.3757], ["Ga", 0.8333, 0.6667, 0.3757], ["Ga", 0.8333, 0.1667, 0.3757], ["N", 0.1667, 0.6667, 0.3621], ["N", 0.3333, 1.0, 0.3621], ["N", 0.1667, 0.1667, 0.3621], ["N", 0.3333, 0.5, 0.3621], ["N", 0.5, 0.8333, 0.3621], ["N", 0.5, 0.3333, 0.3621], ["N", 0.6667, 0.6667, 0.3621], ["N", 0.8333, 1.0, 0.3621], ["N", 0.6667, 0.1667, 0.3621], ["N", 0.8333, 0.5, 0.3621], ["N", 0.0, 0.8333, 0.3621], ["N", 1.0, 0.3333, 0.3621], ["H", 0.3333, 1.0, 0.3404], ["H", 0.1667, 0.1667, 0.3404], ["H", 0.3333, 0.5, 0.3404], ["H", 0.5, 0.8333, 0.3404], ["H", 0.6667, 0.6667, 0.3404], ["H", 0.6667, 0.1667, 0.3404], ["H", 0.8333, 0.5, 0.3404], ["H", 0.0, 0.8333, 0.3404], ["H", 1.0, 0.3333, 0.3404], ["Ga", 0.9967, 0.4976, 0.0081], ["Ga", 0.1583, 0.8239, 0.9983], ["Ga", 0.0024, 0.9973, 0.0005], ["Ga", 0.1586, 0.325, 0.9992], ["Ga", 0.3318, 0.6707, 0.0033], ["Ga", 0.3242, 0.1557, 0.9981], ["Ga", 0.5018, 0.4955, 0.9991], ["Ga", 0.6668, 0.8324, 0.0082], ["Ga", 0.4983, 0.9965, 0.9966], ["Ga", 0.6659, 0.331, 0.9967], ["Ga", 0.8383, 0.6754, 0.9982], ["Ga", 0.8369, 0.1656, 0.0001], ["N", 0.1627, 0.6637, 0.0161], ["N", 0.3292, 0.991, 0.0118], ["N", 0.166, 0.1657, 0.0139], ["N", 0.3311, 0.497, 0.0114], ["N", 0.5015, 0.8349, 0.0151], ["N", 0.4959, 0.3249, 0.0115], ["N", 0.6672, 0.6637, 0.0135], ["N", 0.8352, 0.9973, 0.0146], ["N", 0.666, 0.1649, 0.0118], ["N", 0.8294, 0.5015, 0.0122], ["N", 0.0008, 0.8309, 0.015], ["N", 0.0007, 0.3333, 0.0153], ["Ga", 0.167, 0.6683, 0.057], ["Ga", 0.3328, 0.9987, 0.054], ["Ga", 0.1673, 0.1665, 0.0552], ["Ga", 0.3328, 0.4986, 0.0546], ["Ga", 0.4995, 0.8349, 0.0566], ["Ga", 0.499, 0.3309, 0.0541], ["Ga", 0.6671, 0.6646, 0.0559], ["Ga", 0.8357, 0.0015, 0.0563], ["Ga", 0.666, 0.1663, 0.054], ["Ga", 0.8304, 0.5, 0.0554], ["Ga", 0.0006, 0.833, 0.0555], ["Ga", 0.0006, 0.332, 0.0567], ["N", 0.0, 0.5, 0.0688], ["N", 0.1667, 0.8333, 0.0688], ["N", 0.0, 0.0, 0.0688], ["N", 0.1667, 0.3333, 0.0688], ["N", 0.3333, 0.6667, 0.0688], ["N", 0.3333, 0.1667, 0.0688], ["N", 0.5, 0.5, 0.0688], ["N", 0.6667, 0.8333, 0.0688], ["N", 0.5, 0.0, 0.0688], ["N", 0.6667, 0.3333, 0.0688], ["N", 0.8333, 0.6667, 0.0688], ["N", 0.8333, 0.1667, 0.0688], ["Ga", 0.0, 0.5, 0.1105], ["Ga", 0.1667, 0.8333, 0.1105], ["Ga", 0.0, 0.0, 0.1105], ["Ga", 0.1667, 0.3333, 0.1105], ["Ga", 0.3333, 0.6667, 0.1105], ["Ga", 0.3333, 0.1667, 0.1105], ["Ga", 0.5, 0.5, 0.1105], ["Ga", 0.6667, 0.8333, 0.1105], ["Ga", 0.5, 0.0, 0.1105], ["Ga", 0.6667, 0.3333, 0.1105], ["Ga", 0.8333, 0.6667, 0.1105], ["Ga", 0.8333, 0.1667, 0.1105], ["N", 0.1667, 0.6667, 0.1241], ["N", 0.3333, 1.0, 0.1241], ["N", 0.1667, 0.1667, 0.1241], ["N", 0.3333, 0.5, 0.1241], ["N", 0.5, 0.8333, 0.1241], ["N", 0.5, 0.3333, 0.1241], ["N", 0.6667, 0.6667, 0.1241], ["N", 0.8333, 1.0, 0.1241], ["N", 0.6667, 0.1667, 0.1241], ["N", 0.8333, 0.5, 0.1241], ["N", 0.0, 0.8333, 0.1241], ["N", 1.0, 0.3333, 0.1241], ["Ga", 0.1667, 0.6667, 0.1657], ["Ga", 0.3333, 1.0, 0.1657], ["Ga", 0.1667, 0.1667, 0.1657], ["Ga", 0.3333, 0.5, 0.1657], ["Ga", 0.5, 0.8333, 0.1657], ["Ga", 0.5, 0.3333, 0.1657], ["Ga", 0.6667, 0.6667, 0.1657], ["Ga", 0.8333, 1.0, 0.1657], ["Ga", 0.6667, 0.1667, 0.1657], ["Ga", 0.8333, 0.5, 0.1657], ["Ga", 0.0, 0.8333, 0.1657], ["Ga", 1.0, 0.3333, 0.1657], ["N", 0.0, 0.5, 0.1793], ["N", 0.1667, 0.8333, 0.1793], ["N", 0.0, 0.0, 0.1793], ["N", 0.1667, 0.3333, 0.1793], ["N", 0.3333, 0.6667, 0.1793], ["N", 0.3333, 0.1667, 0.1793], ["N", 0.5, 0.5, 0.1793], ["N", 0.6667, 0.8333, 0.1793], ["N", 0.5, 0.0, 0.1793], ["N", 0.6667, 0.3333, 0.1793], ["N", 0.8333, 0.6667, 0.1793], ["N", 0.8333, 0.1667, 0.1793], ["Ga", 0.0, 0.5, 0.2209], ["Ga", 0.1667, 0.8333, 0.2209], ["Ga", 0.0, 0.0, 0.2209], ["Ga", 0.1667, 0.3333, 0.2209], ["Ga", 0.3333, 0.6667, 0.2209], ["Ga", 0.3333, 0.1667, 0.2209], ["Ga", 0.5, 0.5, 0.2209], ["Ga", 0.6667, 0.8333, 0.2209], ["Ga", 0.5, 0.0, 0.2209], ["Ga", 0.6667, 0.3333, 0.2209], ["Ga", 0.8333, 0.6667, 0.2209], ["Ga", 0.8333, 0.1667, 0.2209], ["N", 0.1667, 0.6667, 0.2345], ["N", 0.3333, 1.0, 0.2345], ["N", 0.1667, 0.1667, 0.2345], ["N", 0.3333, 0.5, 0.2345], ["N", 0.5, 0.8333, 0.2345], ["N", 0.5, 0.3333, 0.2345], ["N", 0.6667, 0.6667, 0.2345], ["N", 0.8333, 1.0, 0.2345], ["N", 0.6667, 0.1667, 0.2345], ["N", 0.8333, 0.5, 0.2345], ["N", 0.0, 0.8333, 0.2345], ["N", 1.0, 0.3333, 0.2345], ["H", 0.3333, 1.0, 0.2562], ["H", 0.1667, 0.1667, 0.2562], ["H", 0.3333, 0.5, 0.2562], ["H", 0.5, 0.8333, 0.2562], ["H", 0.6667, 0.6667, 0.2562], ["H", 0.6667, 0.1667, 0.2562], ["H", 0.8333, 0.5, 0.2562], ["H", 0.0, 0.8333, 0.2562], ["H", 1.0, 0.3333, 0.2562], ["N", 0.9043, 0.0015, 0.8746], ["La", 0.1504, 0.2034, 0.8749], ["B", 0.7411, 0.6306, 0.8423], ["B", 0.2822, 0.8018, 0.8501], ["O", 0.5201, 0.5096, 0.9603], ["O", 0.7669, 0.5657, 0.7358], ["O", 0.0103, 0.4691, 0.8007], ["O", 0.4983, 0.1405, 0.8961], ["La", 0.2501, 0.1949, 0.7855], ["B", 0.4477, 0.8289, 0.9494], ["O", 0.5335, 0.0234, 0.6369], ["O", 0.3662, 0.8842, 0.7809], ["O", 0.1488, 0.0069, 0.9179], ["O", 0.0347, 0.1831, 0.7932], ["La", 0.8539, 0.7836, 0.7137], ["La", 0.7216, 0.1762, 0.9319], ["N", 0.0175, 0.9771, 0.9615], ["O", 0.5961, 0.3531, 0.6894], ["La", 0.561, 0.1311, 0.7632], ["O", 0.4261, 0.124, 0.7277], ["B", 0.0014, 0.2055, 0.9471], ["N", 0.6432, 0.0543, 0.6818], ["B", 0.1889, 0.9652, 0.834], ["O", 0.2837, 0.459, 0.8873], ["O", 0.6849, 0.3484, 0.9575], ["O", 0.7153, 0.3445, 0.6352], ["La", 0.6604, 0.5277, 0.6549], ["O", 0.2323, 0.4999, 0.7725], ["O", 0.2026, 0.0216, 0.8606], ["O", 0.3975, 0.0922, 0.8018], ["O", 0.3968, 0.5901, 0.735], ["O", 0.7543, 0.0571, 0.7697], ["O", 0.3058, 0.3218, 0.8263], ["La", 0.0124, 0.1985, 0.6692], ["O", 0.8498, 0.9126, 0.6718], ["La", 0.7599, 0.507, 0.7833], ["O", 0.6061, 0.7485, 0.6351], ["La", 0.4037, 0.0668, 0.6818], ["B", 0.9838, 0.7248, 0.6515], ["O", 0.2797, 0.1088, 0.9593], ["B", 0.5609, 0.0922, 0.8778], ["O", 0.2244, 0.7824, 0.8771], ["La", 0.542, 0.7963, 0.6849], ["O", 0.2578, 0.4237, 0.6758], ["La", 0.5049, 0.2898, 0.8418], ["O", 0.0484, 0.3313, 0.8539], ["B", 0.167, 0.0613, 0.65], ["N", 0.818, 0.8783, 0.7558], ["B", 0.9306, 0.4639, 0.824], ["N", 0.799, 0.173, 0.6386], ["N", 0.1093, 0.7422, 0.9595], ["O", 0.1389, 0.3009, 0.9592], ["B", 0.7593, 0.9642, 0.7505], ["O", 0.0661, 0.5325, 0.723], ["O", 0.78, 0.3342, 0.7555], ["B", 0.8991, 0.8618, 0.9466], ["B", 0.4097, 0.4596, 0.8886], ["B", 0.9097, 0.8879, 0.6487], ["N", 0.8441, 0.8814, 0.921], ["B", 0.6597, 0.0831, 0.6517], ["O", 0.1856, 0.3194, 0.6317], ["B", 0.9765, 0.7011, 0.9449], ["O", 0.8223, 0.3164, 0.8907], ["O", 0.3416, 0.8034, 0.7002], ["N", 0.0307, 0.0111, 0.6359], ["O", 0.5347, 0.3497, 0.7731], ["N", 0.8596, 0.714, 0.9576], ["B", 0.3018, 0.477, 0.7504], ["B", 0.1822, 0.6653, 0.9532], ["B", 0.831, 0.3217, 0.6389], ["N", 0.2556, 0.8804, 0.8285], ["O", 0.1733, 0.064, 0.679], ["B", 0.2935, 0.414, 0.6487], ["O", 0.1257, 0.5482, 0.9371], ["La", 0.8095, 0.1696, 0.8514], ["O", 0.9935, 0.5577, 0.8455], ["O", 0.6946, 0.9617, 0.7229], ["N", 0.1184, 0.7741, 0.64], ["La", 0.3358, 0.5232, 0.9393], ["O", 0.951, 0.649, 0.9175], ["N", 0.8761, 0.2079, 0.7092], ["O", 0.9398, 0.6505, 0.6779], ["O", 0.6314, 0.6404, 0.6951], ["O", 0.7886, 0.3635, 0.8236], ["N", 0.9712, 0.4321, 0.6401], ["La", 0.5071, 0.4257, 0.7248], ["La", 0.0411, 0.4972, 0.8891], ["La", 0.9731, 0.2975, 0.76], ["N", 0.8782, 0.1708, 0.9626], ["La", 0.2193, 0.4846, 0.8236], ["O", 0.6372, 0.5198, 0.8279], ["B", 0.5091, 0.8184, 0.8348], ["O", 0.5707, 0.1192, 0.8496], ["N", 0.9905, 0.162, 0.9174], ["B", 0.3407, 0.9464, 0.8031], ["La", 0.6417, 0.811, 0.8862], ["O", 0.4181, 0.3441, 0.8828], ["N", 0.3558, 0.6716, 0.6378], ["La", 0.9775, 0.8193, 0.8783], ["O", 0.2957, 0.1205, 0.6361], ["B", 0.9134, 0.0215, 0.9059], ["B", 0.1472, 0.0381, 0.9468], ["La", 0.6805, 0.5121, 0.9262], ["La", 0.8677, 0.9416, 0.8039], ["N", 0.6467, 0.8825, 0.8334], ["B", 0.7464, 0.0874, 0.7043], ["N", 0.3731, 0.7436, 0.8425], ["O", 0.1126, 0.9858, 0.8136], ["La", 0.3205, 0.9508, 0.9173], ["O", 0.2707, 0.3425, 0.7451], ["N", 0.324, 0.7131, 0.9649], ["O", 0.6276, 0.0241, 0.8887], ["N", 0.4395, 0.4964, 0.6368], ["N", 0.5035, 0.9727, 0.9567], ["O", 0.8518, 0.7347, 0.8276], ["B", 0.4648, 0.6402, 0.6361], ["O", 0.4787, 0.7811, 0.9252], ["La", 0.8323, 0.4156, 0.7078], ["La", 0.1598, 0.6136, 0.668], ["La", 0.2594, 0.7051, 0.7441], ["O", 0.7413, 0.6411, 0.8718], ["O", 0.5155, 0.5685, 0.9033], ["N", 0.8688, 0.7437, 0.6383]]}, "structure_after_r2scan": {"lattice_angstrom": [[9.567, 5.524, 0.0], [-9.567, 5.524, 0.0], [0.0, 0.0, 47.026]], "sites_fractional": [["Ga", 0.0021, 0.5006, 0.6001], ["Ga", 0.1615, 0.8306, 0.6001], ["Ga", 0.0099, 0.0085, 0.595], ["Ga", 0.1687, 0.3367, 0.5924], ["Ga", 0.3322, 0.674, 0.5969], ["Ga", 0.3276, 0.1612, 0.5976], ["Ga", 0.4876, 0.4962, 0.5958], ["Ga", 0.6611, 0.8282, 0.5962], ["Ga", 0.5046, 0.0053, 0.5972], ["Ga", 0.673, 0.3401, 0.5961], ["Ga", 0.8445, 0.688, 0.5967], ["Ga", 0.8298, 0.1675, 0.597], ["N", 0.1638, 0.666, 0.5839], ["N", 0.3327, 0.9966, 0.5848], ["N", 0.1727, 0.1718, 0.5808], ["N", 0.3321, 0.5072, 0.5808], ["N", 0.5023, 0.8393, 0.5826], ["N", 0.4983, 0.3318, 0.5853], ["N", 0.6641, 0.6623, 0.5834], ["N", 0.8312, 0.9985, 0.5847], ["N", 0.6667, 0.1721, 0.5821], ["N", 0.839, 0.5123, 0.5844], ["N", 0.0076, 0.8426, 0.5812], ["N", 0.9973, 0.3321, 0.5828], ["Ga", 0.1658, 0.6663, 0.5424], ["Ga", 0.3325, 0.9983, 0.5426], ["Ga", 0.1676, 0.1668, 0.5404], ["Ga", 0.3334, 0.5018, 0.5404], ["Ga", 0.4999, 0.8341, 0.5415], ["Ga", 0.4995, 0.3326, 0.5421], ["Ga", 0.6669, 0.6659, 0.5416], ["Ga", 0.8328, 0.9999, 0.5421], ["Ga", 0.6663, 0.1668, 0.5412], ["Ga", 0.8355, 0.5027, 0.5424], ["Ga", 0.0017, 0.8341, 0.5409], ["Ga", 0.9989, 0.3337, 0.5416], ["N", 0.0, 0.5, 0.5278], ["N", 0.1667, 0.8333, 0.5278], ["N", 0.0, 0.0, 0.5278], ["N", 0.1667, 0.3333, 0.5278], ["N", 0.3333, 0.6667, 0.5278], ["N", 0.3333, 0.1667, 0.5278], ["N", 0.5, 0.5, 0.5278], ["N", 0.6667, 0.8333, 0.5278], ["N", 0.5, 0.0, 0.5278], ["N", 0.6667, 0.3333, 0.5278], ["N", 0.8333, 0.6667, 0.5278], ["N", 0.8333, 0.1667, 0.5278], ["Ga", 0.0, 0.5, 0.4862], ["Ga", 0.1667, 0.8333, 0.4862], ["Ga", 0.0, 0.0, 0.4862], ["Ga", 0.1667, 0.3333, 0.4862], ["Ga", 0.3333, 0.6667, 0.4862], ["Ga", 0.3333, 0.1667, 0.4862], ["Ga", 0.5, 0.5, 0.4862], ["Ga", 0.6667, 0.8333, 0.4862], ["Ga", 0.5, 0.0, 0.4862], ["Ga", 0.6667, 0.3333, 0.4862], ["Ga", 0.8333, 0.6667, 0.4862], ["Ga", 0.8333, 0.1667, 0.4862], ["N", 0.1667, 0.6667, 0.4726], ["N", 0.3333, 1.0, 0.4726], ["N", 0.1667, 0.1667, 0.4726], ["N", 0.3333, 0.5, 0.4726], ["N", 0.5, 0.8333, 0.4726], ["N", 0.5, 0.3333, 0.4726], ["N", 0.6667, 0.6667, 0.4726], ["N", 0.8333, 1.0, 0.4726], ["N", 0.6667, 0.1667, 0.4726], ["N", 0.8333, 0.5, 0.4726], ["N", 0.0, 0.8333, 0.4726], ["N", 1.0, 0.3333, 0.4726], ["Ga", 0.1667, 0.6667, 0.431], ["Ga", 0.3333, 1.0, 0.431], ["Ga", 0.1667, 0.1667, 0.431], ["Ga", 0.3333, 0.5, 0.431], ["Ga", 0.5, 0.8333, 0.431], ["Ga", 0.5, 0.3333, 0.431], ["Ga", 0.6667, 0.6667, 0.431], ["Ga", 0.8333, 1.0, 0.431], ["Ga", 0.6667, 0.1667, 0.431], ["Ga", 0.8333, 0.5, 0.431], ["Ga", 0.0, 0.8333, 0.431], ["Ga", 1.0, 0.3333, 0.431], ["N", 0.0, 0.5, 0.4173], ["N", 0.1667, 0.8333, 0.4173], ["N", 0.0, 0.0, 0.4173], ["N", 0.1667, 0.3333, 0.4173], ["N", 0.3333, 0.6667, 0.4173], ["N", 0.3333, 0.1667, 0.4173], ["N", 0.5, 0.5, 0.4173], ["N", 0.6667, 0.8333, 0.4173], ["N", 0.5, 0.0, 0.4173], ["N", 0.6667, 0.3333, 0.4173], ["N", 0.8333, 0.6667, 0.4173], ["N", 0.8333, 0.1667, 0.4173], ["Ga", 0.0, 0.5, 0.3757], ["Ga", 0.1667, 0.8333, 0.3757], ["Ga", 0.0, 0.0, 0.3757], ["Ga", 0.1667, 0.3333, 0.3757], ["Ga", 0.3333, 0.6667, 0.3757], ["Ga", 0.3333, 0.1667, 0.3757], ["Ga", 0.5, 0.5, 0.3757], ["Ga", 0.6667, 0.8333, 0.3757], ["Ga", 0.5, 0.0, 0.3757], ["Ga", 0.6667, 0.3333, 0.3757], ["Ga", 0.8333, 0.6667, 0.3757], ["Ga", 0.8333, 0.1667, 0.3757], ["N", 0.1667, 0.6667, 0.3621], ["N", 0.3333, 1.0, 0.3621], ["N", 0.1667, 0.1667, 0.3621], ["N", 0.3333, 0.5, 0.3621], ["N", 0.5, 0.8333, 0.3621], ["N", 0.5, 0.3333, 0.3621], ["N", 0.6667, 0.6667, 0.3621], ["N", 0.8333, 1.0, 0.3621], ["N", 0.6667, 0.1667, 0.3621], ["N", 0.8333, 0.5, 0.3621], ["N", 0.0, 0.8333, 0.3621], ["N", 1.0, 0.3333, 0.3621], ["H", 0.3333, 1.0, 0.3404], ["H", 0.1667, 0.1667, 0.3404], ["H", 0.3333, 0.5, 0.3404], ["H", 0.5, 0.8333, 0.3404], ["H", 0.6667, 0.6667, 0.3404], ["H", 0.6667, 0.1667, 0.3404], ["H", 0.8333, 0.5, 0.3404], ["H", 0.0, 0.8333, 0.3404], ["H", 1.0, 0.3333, 0.3404], ["Ga", 0.998, 0.4996, 0.0074], ["Ga", 0.1582, 0.8241, 0.9978], ["Ga", 0.0047, 0.9993, 0.9993], ["Ga", 0.1621, 0.3291, 0.9995], ["Ga", 0.333, 0.6724, 0.003], ["Ga", 0.3248, 0.1563, 0.9973], ["Ga", 0.5019, 0.4964, 0.9985], ["Ga", 0.668, 0.8338, 0.0074], ["Ga", 0.5004, 0.9977, 0.9967], ["Ga", 0.6679, 0.3337, 0.9974], ["Ga", 0.839, 0.6777, 0.9972], ["Ga", 0.8398, 0.1676, 0.0004], ["N", 0.1639, 0.6655, 0.016], ["N", 0.3299, 0.9922, 0.0117], ["N", 0.1673, 0.1672, 0.0136], ["N", 0.3336, 0.4996, 0.012], ["N", 0.5029, 0.8358, 0.0153], ["N", 0.4961, 0.3257, 0.0116], ["N", 0.6677, 0.6646, 0.0133], ["N", 0.8372, 0.9978, 0.0145], ["N", 0.6682, 0.1667, 0.0122], ["N", 0.8315, 0.5046, 0.0126], ["N", 0.0018, 0.8329, 0.0146], ["N", 0.0036, 0.3366, 0.0156], ["Ga", 0.167, 0.6684, 0.0567], ["Ga", 0.3325, 0.9987, 0.0537], ["Ga", 0.1673, 0.1664, 0.0548], ["Ga", 0.3331, 0.499, 0.0544], ["Ga", 0.4997, 0.8349, 0.0564], ["Ga", 0.4986, 0.3309, 0.0538], ["Ga", 0.6671, 0.6647, 0.0554], ["Ga", 0.8359, 0.0012, 0.0559], ["Ga", 0.6661, 0.1664, 0.0539], ["Ga", 0.8309, 0.5007, 0.0551], ["Ga", 0.0007, 0.8332, 0.055], ["Ga", 0.0011, 0.3328, 0.0565], ["N", 0.0, 0.5, 0.0688], ["N", 0.1667, 0.8333, 0.0688], ["N", 0.0, 0.0, 0.0688], ["N", 0.1667, 0.3333, 0.0688], ["N", 0.3333, 0.6667, 0.0688], ["N", 0.3333, 0.1667, 0.0688], ["N", 0.5, 0.5, 0.0688], ["N", 0.6667, 0.8333, 0.0688], ["N", 0.5, 0.0, 0.0688], ["N", 0.6667, 0.3333, 0.0688], ["N", 0.8333, 0.6667, 0.0688], ["N", 0.8333, 0.1667, 0.0688], ["Ga", 0.0, 0.5, 0.1105], ["Ga", 0.1667, 0.8333, 0.1105], ["Ga", 0.0, 0.0, 0.1105], ["Ga", 0.1667, 0.3333, 0.1105], ["Ga", 0.3333, 0.6667, 0.1105], ["Ga", 0.3333, 0.1667, 0.1105], ["Ga", 0.5, 0.5, 0.1105], ["Ga", 0.6667, 0.8333, 0.1105], ["Ga", 0.5, 0.0, 0.1105], ["Ga", 0.6667, 0.3333, 0.1105], ["Ga", 0.8333, 0.6667, 0.1105], ["Ga", 0.8333, 0.1667, 0.1105], ["N", 0.1667, 0.6667, 0.1241], ["N", 0.3333, 1.0, 0.1241], ["N", 0.1667, 0.1667, 0.1241], ["N", 0.3333, 0.5, 0.1241], ["N", 0.5, 0.8333, 0.1241], ["N", 0.5, 0.3333, 0.1241], ["N", 0.6667, 0.6667, 0.1241], ["N", 0.8333, 1.0, 0.1241], ["N", 0.6667, 0.1667, 0.1241], ["N", 0.8333, 0.5, 0.1241], ["N", 0.0, 0.8333, 0.1241], ["N", 1.0, 0.3333, 0.1241], ["Ga", 0.1667, 0.6667, 0.1657], ["Ga", 0.3333, 1.0, 0.1657], ["Ga", 0.1667, 0.1667, 0.1657], ["Ga", 0.3333, 0.5, 0.1657], ["Ga", 0.5, 0.8333, 0.1657], ["Ga", 0.5, 0.3333, 0.1657], ["Ga", 0.6667, 0.6667, 0.1657], ["Ga", 0.8333, 1.0, 0.1657], ["Ga", 0.6667, 0.1667, 0.1657], ["Ga", 0.8333, 0.5, 0.1657], ["Ga", 0.0, 0.8333, 0.1657], ["Ga", 1.0, 0.3333, 0.1657], ["N", 0.0, 0.5, 0.1793], ["N", 0.1667, 0.8333, 0.1793], ["N", 0.0, 0.0, 0.1793], ["N", 0.1667, 0.3333, 0.1793], ["N", 0.3333, 0.6667, 0.1793], ["N", 0.3333, 0.1667, 0.1793], ["N", 0.5, 0.5, 0.1793], ["N", 0.6667, 0.8333, 0.1793], ["N", 0.5, 0.0, 0.1793], ["N", 0.6667, 0.3333, 0.1793], ["N", 0.8333, 0.6667, 0.1793], ["N", 0.8333, 0.1667, 0.1793], ["Ga", 0.0, 0.5, 0.2209], ["Ga", 0.1667, 0.8333, 0.2209], ["Ga", 0.0, 0.0, 0.2209], ["Ga", 0.1667, 0.3333, 0.2209], ["Ga", 0.3333, 0.6667, 0.2209], ["Ga", 0.3333, 0.1667, 0.2209], ["Ga", 0.5, 0.5, 0.2209], ["Ga", 0.6667, 0.8333, 0.2209], ["Ga", 0.5, 0.0, 0.2209], ["Ga", 0.6667, 0.3333, 0.2209], ["Ga", 0.8333, 0.6667, 0.2209], ["Ga", 0.8333, 0.1667, 0.2209], ["N", 0.1667, 0.6667, 0.2345], ["N", 0.3333, 1.0, 0.2345], ["N", 0.1667, 0.1667, 0.2345], ["N", 0.3333, 0.5, 0.2345], ["N", 0.5, 0.8333, 0.2345], ["N", 0.5, 0.3333, 0.2345], ["N", 0.6667, 0.6667, 0.2345], ["N", 0.8333, 1.0, 0.2345], ["N", 0.6667, 0.1667, 0.2345], ["N", 0.8333, 0.5, 0.2345], ["N", 0.0, 0.8333, 0.2345], ["N", 1.0, 0.3333, 0.2345], ["H", 0.3333, 1.0, 0.2562], ["H", 0.1667, 0.1667, 0.2562], ["H", 0.3333, 0.5, 0.2562], ["H", 0.5, 0.8333, 0.2562], ["H", 0.6667, 0.6667, 0.2562], ["H", 0.6667, 0.1667, 0.2562], ["H", 0.8333, 0.5, 0.2562], ["H", 0.0, 0.8333, 0.2562], ["H", 1.0, 0.3333, 0.2562], ["N", 0.8916, 0.0236, 0.8757], ["La", 0.1438, 0.2182, 0.8739], ["B", 0.76, 0.6862, 0.836], ["B", 0.288, 0.8409, 0.8479], ["O", 0.5176, 0.5088, 0.9599], ["O", 0.8002, 0.6226, 0.7354], ["O", 0.0097, 0.4973, 0.7998], ["O", 0.5156, 0.1878, 0.9063], ["La", 0.2719, 0.2277, 0.7784], ["B", 0.4446, 0.8308, 0.9489], ["O", 0.5383, 0.0275, 0.6368], ["O", 0.4036, 0.9276, 0.7815], ["O", 0.1553, 0.0112, 0.9165], ["O", 0.0669, 0.2343, 0.7897], ["La", 0.8851, 0.8341, 0.7119], ["La", 0.7334, 0.1873, 0.9329], ["N", 0.0216, 0.9797, 0.9603], ["O", 0.6056, 0.3913, 0.6939], ["La", 0.5843, 0.1693, 0.7619], ["O", 0.4084, 0.0988, 0.73], ["B", 0.0122, 0.2163, 0.9479], ["N", 0.6517, 0.0919, 0.6813], ["B", 0.1754, 0.982, 0.8247], ["O", 0.2908, 0.4763, 0.8857], ["O", 0.6935, 0.3573, 0.9588], ["O", 0.7199, 0.3605, 0.6359], ["La", 0.6672, 0.551, 0.6566], ["O", 0.25, 0.5628, 0.7699], ["O", 0.1431, 0.0281, 0.8491], ["O", 0.4228, 0.134, 0.8005], ["O", 0.4181, 0.6501, 0.7328], ["O", 0.7801, 0.1058, 0.7684], ["O", 0.3295, 0.369, 0.8178], ["La", 0.0162, 0.2196, 0.6674], ["O", 0.8479, 0.9359, 0.6689], ["La", 0.8047, 0.5542, 0.7806], ["O", 0.6111, 0.7589, 0.6346], ["La", 0.4054, 0.0814, 0.6832], ["B", 0.9889, 0.7436, 0.6502], ["O", 0.2833, 0.1103, 0.9586], ["B", 0.5647, 0.1471, 0.8835], ["O", 0.2242, 0.8225, 0.8744], ["La", 0.5596, 0.8346, 0.6828], ["O", 0.2575, 0.4375, 0.6748], ["La", 0.5296, 0.3489, 0.8318], ["O", 0.0454, 0.3444, 0.8524], ["B", 0.1664, 0.0706, 0.65], ["N", 0.8461, 0.9327, 0.7524], ["B", 0.9305, 0.4851, 0.8238], ["N", 0.8023, 0.1887, 0.6372], ["N", 0.1063, 0.7408, 0.9595], ["O", 0.1496, 0.3128, 0.9599], ["B", 0.7804, 0.0132, 0.7485], ["O", 0.087, 0.5815, 0.7217], ["O", 0.8037, 0.3768, 0.7525], ["B", 0.8989, 0.8684, 0.9455], ["B", 0.416, 0.4731, 0.8857], ["B", 0.9102, 0.9057, 0.647], ["N", 0.8421, 0.8928, 0.9207], ["B", 0.6648, 0.1053, 0.6509], ["O", 0.1924, 0.3303, 0.6308], ["B", 0.9753, 0.7046, 0.9442], ["O", 0.8298, 0.3393, 0.8935], ["O", 0.3541, 0.8397, 0.6957], ["N", 0.0348, 0.0246, 0.6347], ["O", 0.5629, 0.3875, 0.7716], ["N", 0.8569, 0.7168, 0.9567], ["B", 0.3224, 0.5387, 0.7488], ["B", 0.181, 0.6665, 0.9529], ["B", 0.8367, 0.3374, 0.6386], ["N", 0.2648, 0.9183, 0.8253], ["O", 0.1644, 0.0659, 0.6792], ["B", 0.2974, 0.4266, 0.6482], ["O", 0.127, 0.5528, 0.9359], ["La", 0.7939, 0.1882, 0.8519], ["O", 0.988, 0.5776, 0.8456], ["O", 0.7052, 0.0061, 0.7225], ["N", 0.1217, 0.7874, 0.6388], ["La", 0.3382, 0.5288, 0.9372], ["O", 0.9507, 0.6571, 0.9165], ["N", 0.8913, 0.2456, 0.7066], ["O", 0.9458, 0.6757, 0.677], ["O", 0.652, 0.6828, 0.6945], ["O", 0.7881, 0.3858, 0.8225], ["N", 0.9775, 0.4461, 0.6401], ["La", 0.5415, 0.4975, 0.7276], ["La", 0.0466, 0.5157, 0.8878], ["La", 0.9998, 0.3452, 0.7564], ["N", 0.8883, 0.1771, 0.9635], ["La", 0.2221, 0.5007, 0.8201], ["O", 0.6677, 0.5836, 0.8183], ["B", 0.5164, 0.8618, 0.8336], ["O", 0.5716, 0.1866, 0.8564], ["N", 0.0008, 0.1762, 0.9184], ["B", 0.3649, 0.9878, 0.8021], ["La", 0.6404, 0.8316, 0.8841], ["O", 0.4223, 0.3635, 0.8749], ["N", 0.3615, 0.6835, 0.6371], ["La", 0.9794, 0.8356, 0.8767], ["O", 0.2979, 0.1317, 0.6369], ["B", 0.9111, 0.0368, 0.9065], ["B", 0.1513, 0.0402, 0.9454], ["La", 0.6767, 0.5039, 0.9258], ["La", 0.8932, 0.993, 0.8008], ["N", 0.6555, 0.9325, 0.8322], ["B", 0.7576, 0.127, 0.7033], ["N", 0.3812, 0.7827, 0.8421], ["O", 0.1302, 0.0041, 0.7989], ["La", 0.3395, 0.9658, 0.9167], ["O", 0.2957, 0.4047, 0.7443], ["N", 0.3233, 0.7135, 0.9648], ["O", 0.6089, 0.0504, 0.89], ["N", 0.4437, 0.5074, 0.6369], ["N", 0.5117, 0.9735, 0.9574], ["O", 0.8834, 0.7912, 0.825], ["B", 0.4698, 0.6515, 0.636], ["O", 0.4586, 0.7882, 0.9223], ["La", 0.8486, 0.4547, 0.7058], ["La", 0.1713, 0.6349, 0.6681], ["La", 0.2844, 0.7708, 0.7424], ["O", 0.7376, 0.684, 0.8651], ["O", 0.5215, 0.5726, 0.9026], ["N", 0.8713, 0.76, 0.6371]]}, "definitions": "The barrier for holes is the channel's valence edge less the insulator's, and that for electrons is the insulator's conduction edge less the channel's. By our own rule, the glass's valence edge passes over one filled level for every 20 anions, which in oxides usually puts it 0.2 to 0.7 eV under the highest, and with nitrogen can put it further. Its conduction edge passes over up to as many empty levels that are spread over fewer than ten atoms.", "run_times": ["r²SCAN and HSE06 on the channel's crystal (4 atoms): 11 s on 16 vCPUs (Intel Xeon).", "melt, quench and vibrations of the glass with PET-MAD, 6 runs (106 atoms): 2,447 to 2,637 s each on 4 vCPUs (AMD EPYC).", "r²SCAN relaxation of the glass in the DFT code, 6 runs (106 atoms): 281 to 1,489 s each on 16 vCPUs (AMD EPYC, Intel Xeon).", "levels of the glass in the DFT code, once with HSE06 and twice with dielectric-dependent PBE0, 6 runs (106 atoms): 204 to 820 s each on 16 vCPUs (AMD EPYC, Intel Xeon).", "melt and quench of the insulator on the channel with PET-MAD, 10 runs (291 atoms): 855 to 1,903 s each on 16 vCPUs (AMD EPYC, Intel Xeon).", "r²SCAN relaxation of the stack in the DFT code, 10 runs (381 atoms): 616 to 1,017 s each on 16 vCPUs (AMD EPYC, Intel Xeon)."]}